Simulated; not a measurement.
{"formula": "Ta6NbGa", "space_group": "Pm-3", "property": "optical response and colour of a metal", "method": {"name": "r²SCAN", "program": "dft", "known_error": "In our tests on 21 metals, its reflectance near 633 nm missed the measured one by 4 percentage points in the median, but by 19 to 28 in copper, TiN and AuAl₂, and in an earlier test by 38 in VN."}, "notes": ["The spectrum is that of independent particles, without local fields or spin–orbit coupling. The free electrons' damping isn't calculated, but taken as 0.1 eV. The transitions between bands are smeared by 0.1 eV, and their lifetimes, which would smooth peaks and dips, are left out.", "A reflectance is a flat surface's at normal incidence, and the colour is that of its mirror reflection in daylight. They and ε are means over polarisations. The film is free-standing and has that mean ε, and the sunlight is AM1.5G. The sphere is far smaller than the wavelength, and a value for a range is a mean over photon energy.", "The lowest plasmon is taken as the first energy at which ε₁ rises through zero with an ε₂ under 2, or under 5 if that zero is sharp. The strongest peak of energy loss can lie far higher. Over 8 eV ε₁ often grazes zero, so the plasmon can be many eV wide, and another zero could have counted. Its energy hasn't been tested against measurement."], "structure": {"cell": {"a": 5.219}, "sites": [["Ta", "6f", 0.248, 0, 0.5], ["Nb", "1a", 0, 0, 0], ["Ga", "1b", 0.5, 0.5, 0.5]], "relaxed_in": "r²SCAN", "starting_structure": "a calculated one from the Alexandria database"}, "values": {"unscreened_plasma_energy_of_free_electrons_eV": 3.25, "lowest_plasmon_eV": 20.92, "interband_onset_eV": null, "reflectance_percent": {"450 nm": 56, "550 nm": 61, "633 nm": 62, "650 nm": 63}, "permittivity_at_633_nm": {"ε1": -6.0, "ε2": 25}, "interband_ε2": {"0.5 eV": 114, "0.75 eV": 104, "1 eV": 75, "1.25 eV": 49, "1.5 eV": 38, "2 eV": 24, "3 eV": 16, "5 eV": 11}, "plasmonic_quality_−ε1/ε2_at_633_nm": 0.24, "colour_CIELAB": {"L*": 82, "a*": -1, "b*": 4, "C*": 4}, "sunlight_absorbed_by_an_opaque_piece_percent": 34, "daylight_through_a_10_nm_film_percent": 18, "absorption_of_a_small_sphere_in_water_um2_per_um3": {"400 to 700 nm": 13, "700 to 1350 nm": 3.2}, "mean_interband_ε2_from_800_to_2500_nm": 73}, "ground_state": {"method": "r²SCAN", "program": "dft", "energy_above_hull_meV_per_atom": 68, "magnetic_order": "none"}, "notes_on_the_results": {"notes": ["The mean ε₁ first rises through zero at 0.51 eV, but with an ε₂ of 120 that is too damped to count as a plasmon. The lowest zero that is sharp, or has little loss, is the plasmon at 20.92 eV.", "The mean ε₂ of the transitions between bands is already over 1 at 0.3 eV, the lowest energy that is looked at, so no onset is given. A clear window, in which it stays under 1 just above the plasmon, is looked for only where the plasmon lies under 5 eV.", "The absorption of a small sphere of it in water has no strong, clear peak between 0.5 and 5 eV, but rises to 45 μm² per μm³ by 5 eV. The sphere's plasmon needs ε₁ near −3.5 and a small ε₂."]}, "run_times": {"this_property": ["r²SCAN single point with independent-particle optics (8 atoms, 432 k-points, 131 bands, k·p interpolation between the k-points): 57 s on 4 vCPUs (AMD EPYC)."]}}